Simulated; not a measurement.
{"formula": "Hf4CoCu3", "space_group": "Pmm2", "property": "orbital make-up of the electronic states", "method": {"name": "r²SCAN, with Löwdin's projections of the states", "program": "our DFT code", "known_error": "In our tests on 61 crystals, our DFT code and VASP agreed within 0.05 eV on a centre and 1 point on a share nine times in ten, but another choice of orbitals often changes a share by 10 to 60% of itself, and typically moves a centre by 0.1 eV, or by 0.3 for an early metal's d and 0.7 for a metal's p."}, "notes": ["Our DFT code projects the states on free atoms' orbitals, made orthogonal by Löwdin's method, and our own script averages over energy, so counts and shares are approximate.", "A shell's centre is the mean energy of the middle 80% of its filled states, over all its element's atoms, and its marks are the means around their 10% and 90% points. Its count includes its share of the bonds, so a formally empty shell has one too.", "Energies are from the Fermi level, and states are counted down to −12 eV, or −17 for Hf 5d. A shell may have gaps between its marks, so its centre is a mean and needn't be a level. Weight in a distant band can pull a mark far out, and the centre too.", "Densities of states are of both spins, and are converged to about 5%, except beside narrow peaks and in dips. Those at the Fermi level are averaged over about 0.1 eV, so beside a steep edge they take in its tail.", "The rest of the states lies in shells that aren't named, such as most elements' outer s, or in no orbital, as between the atoms. Most metals' empty p shells aren't projected on, so their neighbours' counts and shares take in part of that weight.", "These states are calculated without spin–orbit coupling, which would split Hf 5d.", "The remaining notes are on the crystal's structure and ground state.", "r²SCAN puts the magnetic metals Cr, Fe and Co too low in energy beside many of their compounds, so one that has been made can seem unstable, most of all where that element is among its competing phases.", "r²SCAN can give a metal moments that are too large, or that the real one lacks, and can choose the wrong order."], "structure": {"cell": {"a": 3.218, "b": 4.151, "c": 9.966}, "sites": [["Hf", "1a", 0, 0, 0], ["Hf", "1b", 0, 0.5, 0.3032], ["Hf", "1c", 0.5, 0, 0.5197], ["Hf", "1d", 0.5, 0.5, 0.7981], ["Co", "1a", 0, 0, 0.7385], ["Cu", "1b", 0, 0.5, 0.5772], ["Cu", "1c", 0.5, 0, 0.2318], ["Cu", "1d", 0.5, 0.5, 0.0794]], "relaxed_in": "r²SCAN", "starting_structure": "a calculated one from the Alexandria database"}, "values": {"filled_shells": {"Hf 5d": {"electrons_per_atom": 3.2, "centre_eV": -2.22, "lower_mark_eV": -4.8, "upper_mark_eV": -0.3}, "Co 3d": {"electrons_per_atom": 7.8, "centre_eV": -2.12, "lower_mark_eV": -3.5, "upper_mark_eV": -1.1}, "Cu 3d": {"electrons_per_atom": 9.6, "centre_eV": -3.83, "lower_mark_eV": -4.6, "upper_mark_eV": -2.9}}, "states_at_the_fermi_level_per_eV_per_atom": 0.72, "mean_states_per_eV_per_atom_in_ranges_from_the_fermi_level": {"−1.5 to 0 eV": 0.76, "−0.3 to 0 eV": 0.75, "0 to 0.3 eV": 0.73, "0 to 1.5 eV": 0.81}, "shares_at_the_fermi_level_percent": {"Hf 5d": 66, "Cu 3d": 7, "Co 3d": 7, "the rest": 20}, "states_at_the_fermi_level_per_eV_per_atom_of_its_element": {"Hf 5d": 0.95, "Co 3d": 0.38, "Cu 3d": 0.13}}, "ground_state": {"method": "r²SCAN", "program": "our DFT code", "energy_above_hull_meV_per_atom": 61, "magnetic_order": "antiferromagnetic"}, "notes_on_the_results": {"notes": ["Within 1.5 eV of the Fermi level the density of states, per eV and atom and averaged over about 0.1 eV, is highest (0.99) at +1.00 eV. Within 1.5 eV of the Fermi level it is lowest (0.54) at −0.70 eV."]}, "run_times": {"this_property": ["Our DFT code, r²SCAN single point with density of states, 3 runs (16 atoms, 1,280-point k-mesh for the density of states, spin-polarised): from 9.2 min (663 k-points) to 25 min (297 k-points) on 16 vCPUs, summing to 47 min."]}}